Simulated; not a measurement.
{"formula": "KMnCl3·2H2O", "space_group": "P-1", "property": "magnetic ground state among collinear orders", "method": {"name": "r²SCAN+U (U = 1.7 eV on Mn)", "program": "dft", "known_error": "On oxides and halides with a U in our tests, it told rightly whether a magnet has a net moment or is an antiferromagnet in 158 of 184, missed measured ordered moments by 0.3 μB on average, and gave an order to 10 of 11 that really have none. Its competing phases and elements may have used one too. Put on one zero, their energies agreed within 0.13 meV per atom in nine of ten, but about one magnetic run in fifty ended in another state."}, "notes": ["The moments are spins alone, and a site's is that within a sphere whose radius is about 0.4 of its atom's shortest bond.", "A label such as Cl2 counts that element's sites, in the structure's order.", "In our tests on five chlorides and bromides, the gap in r²SCAN with a U was up to 1.5 eV too narrow."], "caution": "Some of these results are doubtful; see the notes after them.", "values": {"magnetic_order": "ferromagnetic", "kind_of_order_is_decided_in_this_method": false, "net_moment_μB_per_formula_unit": 5.0, "magnetisation_T": 0.33, "site_moments_μB": {"Mn": 4.27, "Cl2": 0.04}, "list_of_orders": [{"order": "spins opposed in none of the Mn–Mn pairs at 3.86 Å, none at 5.68 Å, all at 5.76 Å and all at 6.09 Å", "energy_meV_per_magnetic_atom": -0.9}, {"order": "spins opposed in none of the Mn–Mn pairs at 3.86 Å, all at 5.68 Å, all at 5.76 Å and all at 6.09 Å", "energy_meV_per_magnetic_atom": -0.9}, {"order": "spins opposed in none of the Mn–Mn pairs at 3.86 Å, none at 5.68 Å, all at 5.76 Å and none at 6.09 Å", "energy_meV_per_magnetic_atom": -0.8}, {"order": "spins opposed in none of the Mn–Mn pairs at 3.86 Å, all at 5.68 Å, all at 5.76 Å and none at 6.09 Å", "energy_meV_per_magnetic_atom": -0.7}, {"order": "parallel spins", "energy_meV_per_magnetic_atom": 0}, {"order": "spins opposed in all of the Mn–Mn pairs at 3.86 Å, all at 5.68 Å, none at 5.76 Å and all at 6.09 Å", "energy_meV_per_magnetic_atom": 0.1}]}, "structure": {"cell": {"a": 6.412, "b": 6.916, "c": 9.269, "alpha": 69.12, "beta": 88.93, "gamma": 67.57}, "sites": [["K", "2i", 0.0824, 0.1414, 0.1967], ["Mn", "2i", 0.3792, 0.4673, 0.3248], ["O", "2i", 0.267, 0.2149, 0.4808], ["O", "2i", 0.4691, 0.7384, 0.166], ["H", "2i", 0.1056, 0.2653, 0.4927], ["H", "2i", 0.3452, 0.0938, 0.5805], ["H", "2i", 0.3753, 0.2775, 0.8131], ["H", "2i", 0.4537, 0.7529, 0.0573], ["Cl", "2i", 0.0027, 0.3442, 0.8341], ["Cl", "2i", 0.243, 0.7037, 0.4978], ["Cl", "2i", 0.4404, 0.7993, 0.812]], "relaxed_in": "r²SCAN+U (U = 1.7 eV on Mn)", "starting_structure": "a measured one from the Crystallography Open Database"}, "ground_state": {"method": "r²SCAN+U", "program": "dft", "energy_above_hull_meV_per_atom": 0}, "notes_on_the_results": {"notes": ["By their coarse meshes of k-points, the list's energies can be several meV off.", "The magnetic order is undecided, since the lowest states are too close to rank with confidence. One of them has opposed spins and no net moment, and the values are for another.", "No state is clearly lower than this one, of those found from 16 collinear starts. The list's distances and energies, per Mn, are from rougher runs with fewer k-points, on the structure relaxed from parallel spins. With the full k-points, and relaxed only where that promised a gain, the best other state lies 0.9 meV per Mn lower. That is so slight that parallel spins are shown by convention. The gap depends on the order: in r²SCAN+U and on the same k-points, another state, with opposed spins and no net moment, has a gap that is 0.22 eV wider. In the rougher runs, an opposed order at +0.2 meV per Mn has a gap in r²SCAN+U that is 0.31 eV wider than parallel spins'. The list leaves out further states, from −0.5 up."]}}